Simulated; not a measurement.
{"formula": "RbH2ICl8", "space_group": "P-1", "property": "electric field gradients and quadrupole couplings", "method": {"name": "r²SCAN+rVV10", "program": "dft", "known_error": "In our tests on 74 crystals, 83 quadrupole couplings of various elements lay typically 10% from the measured ones, and within 25% four times in five, though small ones can be far off."}, "notes": ["The gradients are for atoms at rest. Vzz is the tensor's principal value of largest size. A coupling is the size of eQVzz/h, for the isotope's tabulated quadrupole moment Q (Stone, IAEA, INDC(NDS)-0833, 2021). A site's number counts its element's sites in the structure's order.", "Spin–orbit coupling is left out, which can move the gradients at and beside I. In our tests it moved some heavy elements' by next to nothing, and Bi's in Bi₂Se₃ by over half.", "Our tests had no ²H.", "The remaining notes are on the crystal's structure and ground state.", "The gap of a halide in r²SCAN+rVV10 is typically 25 to 35% too narrow, by our tests.", "With spin–orbit coupling a gap in r²SCAN+rVV10 is usually too narrow, so it needn't be nearer the real one than the gap without."], "caution": "Some of these results are doubtful; see the notes after them.", "structure": {"cell": {"a": 6.273, "b": 6.209, "c": 9.021, "alpha": 78.26, "beta": 76.3, "gamma": 78.45}, "sites": [["Rb", "1a", 0, 0, 0], ["H", "2i", 0.2933, 0.5346, 0.7302], ["I", "1b", 0, 0, 0.5], ["Cl", "2i", 0.2582, 0.0859, 0.6429], ["Cl", "2i", 0.2209, 0.1724, 0.2505], ["Cl", "2i", 0.2435, 0.6349, 0.4744], ["Cl", "2i", 0.3004, 0.4815, 0.8764]], "relaxed_in": "r²SCAN+rVV10", "starting_structure": "a calculated one from the Alexandria database"}, "values": {"sites": {"Rb": {"Vzz_1e21_V_per_m2": -4.57, "asymmetry": 0.84, "isotope": "87Rb", "quadrupole_coupling_size_MHz": 14.8, "highest_NQR_line_MHz": 8.2}, "H": {"Vzz_1e21_V_per_m2": 2.23, "asymmetry": 0.01, "isotope": "2H", "quadrupole_coupling_size_MHz": 0.154, "highest_NQR_line_MHz": 0.116}, "I": {"Vzz_1e21_V_per_m2": -3.48, "asymmetry": 0.62, "isotope": "127I", "quadrupole_coupling_size_MHz": 57.9, "highest_NQR_line_MHz": 16.3}, "Cl1": {"Vzz_1e21_V_per_m2": 24.7, "asymmetry": 0.07, "Vzz_axis": "towards a neighbouring I", "isotope": "35Cl", "quadrupole_coupling_size_MHz": 48.9, "highest_NQR_line_MHz": 24.5}, "Cl2": {"Vzz_1e21_V_per_m2": 24.9, "asymmetry": 0.05, "Vzz_axis": "towards a neighbouring I", "isotope": "35Cl", "quadrupole_coupling_size_MHz": 49.1, "highest_NQR_line_MHz": 24.6}, "Cl3": {"Vzz_1e21_V_per_m2": 24.2, "asymmetry": 0.19, "Vzz_axis": "towards a neighbouring I", "isotope": "35Cl", "quadrupole_coupling_size_MHz": 47.8, "highest_NQR_line_MHz": 24.0}, "Cl4": {"Vzz_1e21_V_per_m2": 29.1, "asymmetry": 0.07, "Vzz_axis": "towards a neighbouring H", "isotope": "35Cl", "quadrupole_coupling_size_MHz": 57.4, "highest_NQR_line_MHz": 28.7}}}, "ground_state": {"method": "r²SCAN+rVV10", "program": "dft", "energy_above_hull_meV_per_atom": 32, "magnetic_order": "none"}, "notes_on_the_results": {"notes": ["By Löwdin's projections, Cl1's p orbital along the axis of Vzz holds 1.51 electrons, and the two across it 1.95 each on average; Cl2's p orbital along the axis of Vzz holds 1.51 electrons, and the two across it 1.95 each on average; Cl4's p orbital along the axis of Vzz holds 1.41 electrons, and the two across it 1.98 each on average. These counts move charge from anions to cations, so they compare only between sites with like neighbours, and to about 0.03 electron. In our tests such counts followed large changes of a gradient, but not always those of about 10%.", "Where the asymmetry is near 1, Vzz's sign and axis say little.", "The remaining notes are on the crystal's structure and ground state.", "The crystal's relaxation moved far from the starting structure."]}, "run_times": {"this_property": ["r²SCAN+rVV10 single point with electric field gradients (12 atoms, 120 k-points): 8 s on 16 vCPUs (Intel Xeon).", "r²SCAN+rVV10 single point (12 atoms, 120 k-points): 15 s on 16 vCPUs (Intel Xeon).", "Together these used 6.1 vCPU-minutes."]}}